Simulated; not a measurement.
{"formula": "C15H20O3", "space_group": "P-1", "property": "effective masses", "method": {"name": "r²SCAN+rVV10 without spin–orbit coupling or phonons, as the bare bands' conductivity masses, averaged over each edge's carriers at 300 K", "program": "The DFT code and BoltzTraP2 26.3.1"}, "notes": ["A carrier's mass is the harmonic mean over directions.", "The distance to the next band is the least at one k-point, among the states within 0.1 eV of the edge.", "A density-of-states mass gives the effective density of states at 300 K, and can lie under the conductivity mass where a band isn't parabolic.", "Values are capped at 50 mₑ. A heavier mass is only rough, and the interpolation's noise can make it far too light.", "Coordinates of k are in the reciprocal axes of the conventional cell.", "The remaining notes are on the crystal's structure and ground state.", "In a crystal of molecules, the gap in r²SCAN+rVV10 was typically 35 to 45% narrower than by G₀W₀ in our tests."], "values": {"electron_mass_mₑ": 11, "electron_masses_by_direction_mₑ": {"at 10° from the normal to the bc plane": 4.7, "at 7° from b": 18, "normal to the ab plane": "over 50"}, "electron_density_of_states_mass_mₑ": 9.5, "effective_density_of_conduction_states_at_300_K_per_cm3": 7.4e+20, "conduction_bottom_at": "near k = (0.05, 0.31, 0.07)", "distance_to_the_next_conduction_band_eV": 0.03, "hole_mass_mₑ": 8.1, "hole_masses_by_direction_mₑ": {"at 8° from the normal to the ac plane": 3.3, "along a": 15, "normal to the ab plane": "over 50"}, "hole_density_of_states_mass_mₑ": 7.3, "effective_density_of_valence_states_at_300_K_per_cm3": 4.9e+20, "valence_top_at": "zone-boundary point k = (−0.5, 0.5, 0.5)", "distance_to_the_next_valence_band_eV": 0.21}, "structure": {"cell": {"a": 5.829, "b": 7.531, "c": 14.903, "alpha": 96.27, "beta": 93.87, "gamma": 111.18}, "sites": [["C", "2i", 0.0141, 0.0063, 0.3171], ["C", "2i", 0.0236, 0.4647, 0.1749], ["C", "2i", 0.0579, 0.1814, 0.7487], ["C", "2i", 0.0678, 0.7954, 0.5599], ["C", "2i", 0.052, 0.6304, 0.1207], ["C", "2i", 0.0706, 0.3467, 0.6943], ["C", "2i", 0.145, 0.9678, 0.6197], ["C", "2i", 0.1292, 0.8212, 0.1829], ["C", "2i", 0.1548, 0.5406, 0.7545], ["C", "2i", 0.1594, 0.3513, 0.4395], ["C", "2i", 0.2448, 0.1544, 0.3187], ["C", "2i", 0.3174, 0.3251, 0.3782], ["C", "2i", 0.3513, 0.2188, 0.0452], ["C", "2i", 0.3624, 0.0656, 0.0989], ["C", "2i", 0.3938, 0.115, 0.6089], ["H", "2i", 0.042, 0.672, 0.8706], ["H", "2i", 0.124, 0.3943, 0.9192], ["H", "2i", 0.1143, 0.6863, 0.3406], ["H", "2i", 0.1649, 0.6537, 0.7131], ["H", "2i", 0.192, 0.7786, 0.5114], ["H", "2i", 0.1906, 0.3478, 0.6413], ["H", "2i", 0.1909, 0.6421, 0.0735], ["H", "2i", 0.2049, 0.484, 0.2096], ["H", "2i", 0.2132, 0.4836, 0.4867], ["H", "2i", 0.1884, 0.1632, 0.9949], ["H", "2i", 0.337, 0.3369, 0.0911], ["H", "2i", 0.306, 0.1209, 0.8242], ["H", "2i", 0.3125, 0.8552, 0.2189], ["H", "2i", 0.341, 0.5739, 0.7883], ["H", "2i", 0.3748, 0.1382, 0.273], ["H", "2i", 0.378, 0.1864, 0.5499], ["H", "2i", 0.4707, 0.224, 0.6683], ["H", "2i", 0.4965, 0.4364, 0.3762], ["H", "2i", 0.5235, 0.0433, 0.5958], ["H", "2i", 0.518, 0.2716, 0.0118], ["O", "2i", 0.1429, 0.9714, 0.1272], ["O", "2i", 0.2973, 0.2308, 0.7975], ["O", "2i", 0.4519, 0.968, 0.8831]], "relaxed_in": "r²SCAN+rVV10", "starting_structure": "a measured one from the Crystallography Open Database"}, "ground_state": {"method": "r²SCAN+rVV10", "program": "dft", "energy_above_hull_meV_per_atom": 124, "magnetic_order": "none"}, "notes_on_the_results": {"notes": ["The conduction band comes within 0.02 eV of its bottom at a point near k = (0.04, 0.33, −0.29) too.", "Electrons, whose edge lies at a point near k = (0.05, 0.31, 0.07): 4.70 mₑ at 10° from the normal to the bc plane, 17.5 at 7° from b and 540 normal to the ab plane, with a harmonic mean of 11.0. Their band comes within 0.02 eV of that edge at a point near k = (0.04, 0.33, −0.29). Their density-of-states mass, with all bands and valleys, is 9.54 mₑ. At the edge's own wavevector, the next band lies 0.16 eV higher. Among the states within 0.1 eV of the edge, that vertical distance falls to about 0.03 eV.", "Holes, whose edge lies at the zone-boundary point k = (−0.5, 0.5, 0.5): 3.29 mₑ at 8° from the normal to the ac plane, 15.4 along a and 1000 normal to the ab plane, with a harmonic mean of 8.12. Their density-of-states mass, with all bands and valleys, is 7.28 mₑ. At the edge's own wavevector, the next band lies 0.31 eV lower. Among the states within 0.1 eV of the edge, that vertical distance falls to about 0.21 eV.", "The remaining notes are on the crystal's structure and ground state.", "Its volume ends 9% smaller than in the measured structure from which it began. The calculation leaves out thermal and zero-point expansion."], "on_the_method": {"known_error": "We have no test on crystals of molecules or on bands as narrow as its electrons' and holes', whose masses depend strongly on the functional, and whose real carriers often hop as small polarons."}}, "run_times": {"this_property": ["r²SCAN+rVV10 single point with band energies, 5 runs (76 atoms, 18 k-points): from 11 s (bands at 1 k-point) to 81 s (bands at 320 k-points) on 16 vCPUs, summing to 3.5 min.", "BoltzTraP2, band interpolation and Boltzmann transport (76 atoms, 8 bands, 242 irreducible k-points): 4 s on 4 vCPUs (AMD EPYC).", "Together these used 56 vCPU-minutes."]}}